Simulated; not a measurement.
{"formula": "La4Pd3Ga", "space_group": "Pmm2", "property": "surface energy and work function", "of": {"face": "(0 1 1)", "terminations": ["La, with Ga at 0.24 Å beneath it as cut", "La, with Pd at 0.23 Å, Pd at 0.92 Å, La at 1.15 Å and La at 2.08 Å beneath it as cut"]}, "method": {"name": "r²SCAN on a slab", "program": "dft", "known_error": "In our r²SCAN tests, work functions were 0.2 eV too low on average and up to 0.7 (37 faces of 16 crystals), and five elements' mean surface energies within 21% of measurement; compounds' are untested."}, "notes": ["The surface stress is rough: in our test on one face of a metal, it went from 0.8 to 1.9 N/m with the mesh and the thickness.", "The cut breaks 14.2 La–Pd (3.10 to 3.31 Å), 12.2 La–La (3.76 to 4.03 Å), 6.1 La–Ga (3.15 to 3.36 Å), 2.0 Pd–Ga (2.88 Å) and 2.0 Pd–Pd (3.00 Å) bonds per nm², for the two new faces together.", "The slab's two sides differ, so its energy and stress are their means, and any pair of numbers is in the order of the terminations.", "The slab is bare and stoichiometric. A learned potential (PET-OMat) chose its cut and starting positions, from which r²SCAN relaxed it, with its middle held. A reconstruction may have been missed, and no other thickness was tried."], "structure": {"cell": {"a": 4.011, "b": 4.617, "c": 11.354}, "sites": [["La", "1a", 0, 0, 0], ["La", "1b", 0, 0.5, 0.2822], ["La", "1c", 0.5, 0, 0.5081], ["La", "1d", 0.5, 0.5, 0.7692], ["Pd", "1a", 0, 0, 0.7223], ["Pd", "1b", 0, 0.5, 0.553], ["Pd", "1c", 0.5, 0, 0.2163], ["Ga", "1d", 0.5, 0.5, 0.0647]], "relaxed_in": "r²SCAN", "starting_structure": "a calculated one from the Alexandria database", "slab": {"atoms": 24, "thickness_A": 12.8, "surface_cell": {"a": 4.01, "b": 12.26, "gamma": 90.0}}}, "values": {"mean_surface_energy_J_per_m2": 1.13, "work_function_eV": [3.26, 3.19], "mean_tensile_surface_stress_averaged_over_directions_N_per_m": 0.2, "outer_atoms_move_out_from_slab_middle_A": [{"La": -0.24}, {"La": -0.21}]}, "ground_state": {"method": "r²SCAN", "program": "dft", "energy_above_hull_meV_per_atom": 26, "magnetic_order": "none"}, "notes_on_the_results": {"notes": ["Another cut of this face gives 1.13 J/m², as the mean of its two sides."]}, "run_times": {"this_property": ["The learned potential PET-OMat, first guess at the structure, which DFT may not use (8 atoms): 7 s on 4 vCPUs (Intel Xeon).", "The learned potential PET-OMat, screening and relaxations of candidate slabs, 3 runs (at most 112 atoms): from 26 s (1 face) to 2.8 min (13 faces) on 16 vCPUs, summing to 4.2 min.", "r²SCAN relaxation in a fixed cell, 5 runs (cell with vacuum): from 17 s (8 atoms, 72 k-points, 4 steps) to 2.6 min (24 atoms, 36 k-points, 5 steps) on 16 vCPUs, summing to 5.6 min.", "r²SCAN single point, 2 runs (8 atoms, 168 k-points, cell with vacuum): 65 to 95 s each on 4 vCPUs (Intel Xeon).", "r²SCAN single point, 6 runs: from 20 s (8 atoms, 1,008 k-points) to 2.1 min (24 atoms, 70 k-points, cell with vacuum) on 16 vCPUs, summing to 6.9 min.", "Together these used 4.7 vCPU-hours.", "These runs were for 5 cuts of its faces together."]}}